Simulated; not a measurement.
{"formula": "Ho5Tc2O12", "space_group": "C2/m", "property": "effective masses", "method": {"name": "r²SCAN without spin–orbit coupling or phonons, as the bare bands' conductivity masses, averaged over each edge's carriers at 300 K", "program": "Our DFT code and BoltzTraP2 26.3.1"}, "notes": ["A carrier's mass is the harmonic mean over directions.", "The distance to the next band is the least at one k-point, among the states within 0.1 eV of the edge.", "The masses are averaged over magnetic domains.", "Real 4f levels, which are left out, can lie within the gap, and then take the place of a band edge.", "The moments are held in their order, which a real crystal may have lost at 300 K. Another order, even of nearly the same energy, can halve or double a heavy mass.", "The remaining notes are on the crystal's structure and ground state.", "Ho is calculated as trivalent, with its 4f electrons held in the core, so their moment and levels are left out. Its PAW file is pslibrary's, regenerated with an added f projector that was set by agreement with VASP.", "r²SCAN can choose the wrong magnetic order, or give one to a crystal that really has none."], "caution": "Some of these results are doubtful; see the notes after them.", "values": {"electron_mass_mₑ": 20, "electron_masses_by_direction_mₑ": {"along b": 14, "at 6° from a": 20, "at 6° from the normal to the ab plane": 32}, "electron_density_of_states_mass_mₑ": 8.4, "effective_density_of_conduction_states_at_300_K_per_cm3": 6.2e+20, "distance_to_the_next_conduction_band_of_its_spin_eV": 0.93, "hole_mass_mₑ": 4.4, "hole_masses_by_direction_mₑ": {"at 2° from a": 2.1, "along b": 8.6, "at 2° from the normal to the ab plane": 10}, "hole_density_of_states_mass_mₑ": 5.4, "effective_density_of_valence_states_at_300_K_per_cm3": 3.1e+20, "distance_to_the_next_valence_band_of_its_spin_eV": 0.06}, "structure": {"cell": {"a": 12.27, "b": 5.638, "c": 7.389, "beta": 107.8}, "sites": [["Ho", "2a", 0, 0, 0], ["Ho", "4i", 0.3034, 0, 0.1415], ["Ho", "4i", 0.3133, 0, 0.6735], ["Tc", "4h", 0, 0.2213, 0.5], ["O", "4i", 0.0007, 0, 0.2973], ["O", "4i", 0.4989, 0, 0.321], ["O", "8j", 0.1538, 0.2518, 0.0738], ["O", "8j", 0.165, 0.253, 0.584]], "relaxed_in": "r²SCAN", "starting_structure": "a calculated one from the Alexandria database"}, "ground_state": {"method": "r²SCAN", "program": "our DFT code", "energy_above_hull_meV_per_atom": 0, "magnetic_order_without_4f_moments": "antiferromagnetic"}, "notes_on_the_results": {"notes": ["The gap of these bands, 0.15 eV, is well under HSE06's, 1.21, but HSE06 can overstate the gaps of such compounds, so either may be the nearer.", "The real crystal may be a metal, without these band edges.", "The magnetic cell is twice as large as the crystal's primitive cell. That folds the bands, so the next band can be the same one, brought from another wavevector.", "The remaining notes are on the crystal's structure and ground state.", "Without a U, the gap in r²SCAN of a compound with moments on an open d shell can be several times too narrow."], "on_the_method": {"known_error": "We have no test on magnets or on bands as narrow as its electrons' and holes', whose masses depend strongly on the functional, and whose real carriers often hop as small polarons."}}, "run_times": {"this_property": ["Our DFT code, r²SCAN single point with band energies, 5 runs (38 atoms, 90 k-points, spin-polarised): from 1.9 min (bands at 46 k-points) to 6.5 min (bands at 320 k-points) on 16 vCPUs (Intel Xeon), summing to 19 min.", "BoltzTraP2, band interpolation and Boltzmann transport (38 atoms, 8 bands, 349 irreducible k-points): 6 s on 4 vCPUs (AMD EPYC).", "Together these used 5.0 vCPU-hours."]}}